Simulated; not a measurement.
{"formula": "ZrW2O8", "space_group": "Pmn2_1", "property": "phonon spectrum", "method": {"name": "harmonic phonons by finite displacements in r²SCAN", "program": "The DFT code for the forces and phonopy 4.13 for the interpolation, with our own scripts for the force constants and sums", "known_error": "In our tests of r²SCAN on insulators without moments, the highest optical frequency at Γ, without any longitudinal shift, was typically 1.3% from the measured one (91 crystals) and the entropy at 298 K 1.2% (62), with nine in ten within about 6 and 4%, but one soft polar mode was 30% too low."}, "notes": ["The force constants are from frozen waves at 8 distinct wavevectors, on a superlattice that is at least 11 Å across.", "The LO–TO splitting is from Born charges and ε∞ found by perturbation theory with r²SCAN.", "The sums over the modes are given whether or not the crystal survives to each temperature, and leave out anharmonicity and thermal expansion.", "An instability between the calculated wavevectors could be missed, as could a weak one to a uniform strain.", "The Debye temperature is that of a Debye spectrum with the same mean frequency, and can lie far from the usual one, which rests on the sound waves.", "The dispersion's lines are in the reciprocal axes of the conventional cell, and run from Γ up to the wave that doubles the primitive cell. A point with * is interpolated, which is least sure for the lowest branches, and can make a real mode imaginary. At ζ = 0 the longitudinal modes have their shift for that direction.", "Wavevectors q are in the reciprocal axes of the conventional cell.", "The values leave out spin–orbit coupling.", "The remaining notes are on the crystal's structure and ground state.", "In a wide-gap oxide of Ti, V, Nb, Ta, Mo or W, the gap in r²SCAN is typically 0 to 15% below the measured edge of absorption, by our tests."], "caution": "Some of these results are doubtful; see the notes after them.", "values": {"has_imaginary_modes": null, "highest_frequency_cm-1": 1043, "optical_frequencies_at_gamma_cm-1": [22, 48, 57, 60, 72, 73, 76, 77, 95, 98, 104, 114, 138, 145, 161, 164, 179, 186, 187, 200, 201, 218, 224, 228, 246, 270, 277, 285, 287, 289, 293, 299, 307, 309, 316, 322, 322, 337, 337, 337, 346, 379, 381, 390, 397, 400, 400, 727, 730, 736, 753, 792, 795, 799, 860, 871, 902, 935, 999, 1019, 1027, 1031, 1037], "frequencies_at_zone_boundary_cm-1": {"q = (0, 1/2, 0)": [10, 35, 46, 48, 50, 52, 58, 78, 83, 95, 98, 103, 106, 114, 131, 134, 145, 156, 158, 164, 166, 178, 183, 189, 218, 229, 238, 245, 272, 283, 284, 290, 297, 298, 306, 311, 312, 316, 326, 333, 335, 336, 338, 345, 382, 393, 394, 397, 406, 414, 728, 730, 735, 791, 796, 797, 816, 849, 899, 927, 984, 1001, 1009, 1021, 1038, 1043], "q = (0, 0, 1/2)": [20, 20, 44, 44, 53, 53, 54, 54, 90, 90, 95, 95, 105, 105, 134, 134, 138, 138, 160, 160, 191, 191, 195, 195, 231, 231, 238, 238, 276, 276, 286, 286, 299, 299, 305, 305, 315, 315, 326, 326, 334, 334, 344, 344, 384, 384, 394, 394, 413, 413, 733, 733, 760, 760, 793, 793, 862, 862, 899, 899, 992, 992, 1023, 1023, 1035, 1035], "q = (0, 1/2, 1/2)": [30, 30, 49, 49, 52, 52, 57, 57, 95, 95, 105, 105, 111, 111, 138, 138, 139, 139, 153, 153, 180, 180, 188, 188, 220, 220, 236, 236, 275, 275, 292, 292, 294, 294, 309, 309, 310, 310, 329, 329, 333, 333, 335, 335, 393, 393, 400, 400, 411, 411, 733, 733, 747, 747, 794, 794, 850, 850, 909, 909, 988, 988, 1018, 1018, 1040, 1040], "q = (1/2, 1/2, 0)": [37, 37, 41, 41, 66, 66, 80, 80, 91, 91, 97, 97, 110, 110, 137, 137, 148, 148, 180, 180, 188, 188, 200, 200, 225, 225, 250, 250, 254, 254, 286, 286, 295, 295, 307, 307, 315, 315, 325, 325, 328, 328, 341, 341, 372, 372, 394, 394, 399, 399, 725, 725, 764, 764, 802, 802, 863, 863, 909, 909, 996, 996, 1014, 1014, 1033, 1033], "q = (1/2, 0, 0)": [43, 43, 50, 50, 74, 74, 84, 84, 93, 93, 107, 107, 121, 121, 132, 132, 160, 160, 175, 175, 184, 184, 194, 194, 229, 229, 240, 240, 249, 249, 290, 290, 292, 292, 304, 304, 315, 315, 321, 321, 326, 326, 345, 345, 380, 380, 397, 397, 404, 404, 726, 726, 762, 762, 799, 799, 872, 872, 911, 911, 995, 995, 1017, 1017, 1032, 1032], "q = (1/2, 0, 1/2)": [45, 45, 56, 56, 65, 65, 86, 86, 92, 92, 104, 104, 127, 127, 134, 134, 152, 152, 170, 170, 182, 182, 207, 207, 220, 220, 246, 246, 249, 249, 289, 289, 295, 295, 303, 303, 306, 306, 320, 320, 324, 324, 345, 345, 387, 387, 403, 403, 404, 404, 724, 724, 762, 762, 802, 802, 873, 873, 905, 905, 1001, 1001, 1011, 1011, 1034, 1034], "q = (1/2, 1/2, 1/2)": [47, 47, 58, 58, 60, 60, 73, 73, 94, 94, 100, 100, 107, 107, 138, 138, 160, 160, 180, 180, 186, 186, 196, 196, 223, 223, 241, 241, 254, 254, 282, 282, 299, 299, 309, 309, 310, 310, 325, 325, 335, 335, 337, 337, 377, 377, 399, 399, 401, 401, 724, 724, 764, 764, 800, 800, 861, 861, 910, 910, 995, 995, 1013, 1013, 1034, 1034]}, "dispersion_cm-1": {"(ζ, 0, 0)": {"ζ = 0": [0, 0, 0, 22, 48, 57, 60, 72, 73, 76, 78, 95, 97, 104, 115, 138, 148, 161, 164, 179, 186, 187, 201, 211, 218, 224, 228, 270, 277, 279, 285, 287, 293, 299, 307, 309, 315, 316, 322, 322, 337, 337, 339, 346, 379, 381, 390, 400, 400, 408, 727, 736, 753, 772, 792, 799, 860, 871, 902, 935, 959, 999, 1019, 1027, 1031, 1037], "ζ = 1/4*": [24, 33, 42, 58, 59, 66, 74, 77, 84, 86, 92, 94, 106, 118, 119, 132, 162, 165, 168, 175, 178, 187, 195, 200, 224, 232, 232, 258, 261, 264, 287, 289, 295, 297, 299, 307, 313, 319, 321, 327, 331, 335, 336, 350, 376, 380, 397, 398, 398, 408, 726, 730, 761, 768, 792, 801, 865, 873, 904, 924, 974, 1003, 1013, 1025, 1030, 1035], "ζ = 1/2": [43, 43, 50, 50, 74, 74, 84, 84, 93, 93, 107, 107, 121, 121, 132, 132, 160, 160, 175, 175, 184, 184, 194, 194, 229, 229, 240, 240, 249, 249, 290, 290, 292, 292, 304, 304, 315, 315, 321, 321, 326, 326, 345, 345, 380, 380, 397, 397, 404, 404, 726, 726, 762, 762, 799, 799, 872, 872, 911, 911, 995, 995, 1017, 1017, 1032, 1032]}, "(0, ζ, 0)": {"ζ = 0": [0, 0, 0, 22, 48, 57, 60, 72, 76, 77, 77, 95, 97, 108, 114, 140, 145, 161, 164, 179, 186, 187, 200, 216, 219, 224, 228, 246, 270, 277, 287, 289, 290, 294, 299, 307, 309, 316, 322, 335, 337, 337, 337, 350, 381, 390, 397, 399, 400, 417, 727, 730, 736, 792, 795, 799, 813, 860, 893, 935, 969, 1008, 1019, 1027, 1031, 1037], "ζ = 1/4*": [12, 27, 32, 43, 48, 52, 59, 66, 83, 86, 92, 96, 106, 107, 122, 134, 139, 164, 166, 173, 177, 186, 189, 196, 222, 224, 236, 246, 272, 279, 285, 289, 296, 299, 300, 308, 313, 313, 327, 330, 337, 337, 340, 347, 381, 392, 395, 398, 404, 415, 728, 730, 736, 791, 796, 798, 815, 854, 896, 931, 977, 1004, 1014, 1022, 1036, 1040], "ζ = 1/2": [10, 35, 46, 48, 50, 52, 58, 78, 83, 95, 98, 103, 106, 114, 131, 134, 145, 156, 158, 164, 166, 178, 183, 189, 218, 229, 238, 245, 272, 283, 284, 290, 297, 298, 306, 311, 312, 316, 326, 333, 335, 336, 338, 345, 382, 393, 394, 397, 406, 414, 728, 730, 735, 791, 796, 797, 816, 849, 899, 927, 984, 1001, 1009, 1021, 1038, 1043]}, "(0, 0, ζ)": {"ζ = 0": [0, 0, 0, 22, 48, 57, 62, 72, 73, 77, 80, 96, 97, 104, 114, 138, 145, 162, 164, 179, 187, 199, 200, 201, 218, 224, 228, 246, 277, 281, 285, 289, 293, 299, 306, 307, 312, 316, 322, 322, 337, 337, 343, 346, 379, 389, 390, 397, 400, 421, 730, 736, 753, 769, 792, 795, 852, 871, 895, 902, 988, 999, 1019, 1027, 1031, 1038], "ζ = 1/4*": [13, 22, 25, 42, 50, 56, 57, 58, 81, 84, 89, 96, 98, 103, 120, 144, 148, 149, 153, 175, 189, 190, 199, 199, 224, 229, 230, 244, 279, 280, 281, 289, 296, 301, 303, 306, 313, 316, 324, 324, 336, 336, 343, 346, 380, 388, 392, 396, 404, 419, 731, 735, 755, 766, 792, 795, 855, 868, 897, 902, 989, 997, 1020, 1026, 1032, 1037], "ζ = 1/2": [20, 20, 44, 44, 53, 53, 54, 54, 90, 90, 95, 95, 105, 105, 134, 134, 138, 138, 160, 160, 191, 191, 195, 195, 231, 231, 238, 238, 276, 276, 286, 286, 299, 299, 305, 305, 315, 315, 326, 326, 334, 334, 344, 344, 384, 384, 394, 394, 413, 413, 733, 733, 760, 760, 793, 793, 862, 862, 899, 899, 992, 992, 1023, 1023, 1035, 1035]}}, "density_of_states": {"bin_width_cm-1": 100, "percent_of_modes": [17, 19, 16, 21, 3, 0, 0, 8, 4, 5, 7]}, "mean_frequency_cm-1": 381, "mean_frequency_by_element_cm-1": {"Zr": 226, "W": 202, "O": 445}, "debye_temperature_of_the_mean_frequency_K": 730, "widest_gap_cm-1": 301, "branch_groups": [{"branches": 44, "range_cm-1": [0, 350], "kinetic_energy_percent": {"O": 63, "W": 24, "Zr": 13}}, {"branches": 6, "range_cm-1": [372, 421], "kinetic_energy_percent": {"O": 89}}, {"branches": 6, "range_cm-1": [722, 802], "kinetic_energy_percent": {"O": 89, "W": 10}}, {"branches": 2, "range_cm-1": [813, 873], "kinetic_energy_percent": {"O": 91}}, {"branches": 2, "range_cm-1": [893, 935], "kinetic_energy_percent": {"O": 92}}, {"branches": 6, "range_cm-1": [959, 1043], "kinetic_energy_percent": {"O": 96}}], "zero_point_energy_meV_per_atom": 70.8, "vibrational_free_energy_meV_per_atom": {"50 K": 70, "100 K": 68, "200 K": 55, "298 K": 35, "600 K": -62, "1000 K": -245}, "vibrational_entropy_J_per_K_mol_atoms": {"50 K": 2.9, "100 K": 7.7, "200 K": 16.4, "298 K": 23.2, "600 K": 37.7, "1000 K": 49.6}, "isochoric_heat_capacity_J_per_K_mol_atoms": {"50 K": 4.6, "100 K": 9.5, "200 K": 15.5, "298 K": 18.5, "600 K": 22.6, "1000 K": 24.0}, "isochoric_specific_heat_at_298_K_J_per_g_K": 0.347, "mean_on_site_force_constant_N_per_m": {"Zr": 337, "W": 1035, "O": 281}, "rms_displacement_along_one_axis_at_298_K_Å": null, "rms_displacement_along_one_axis_at_0_K_Å": null, "rms_displacement_by_axis_at_298_K_Å": null}, "measured": ["Measured on Zr(WO4)2 (P213): Debye temperature 311 K (calorimetric, low-temperature heat capacity).", "Measured on Zr(WO4)2 (P213): Debye temperature 333 K (0 K, from elastic constants, resonant ultrasound).", "Measured on ZrW2O8 (α, P213): heat capacity 207.01 J/(mol K) (298.15 K).", "Measured on Zr(WO4)2 (P213): heat capacity 207 J/(mol K) (298.15 K, calorimetry).", "Measured on Zr(WO4)2 (P213): highest zone-centre phonon 1030 cm⁻¹ (powder, 298 K, Raman).", "Measured on ZrW2O8 (P213): standard entropy 253 J/(mol K) (298 K).", "Measured on ZrW2O8 (α, P213): standard entropy 257.96 J/(mol K) (298.15 K)."], "structure": {"cell": {"a": 5.931, "b": 7.301, "c": 9.2}, "sites": [["Zr", "2a", 0, 0.2382, 0], ["W", "2a", 0, 0.0837, 0.4043], ["W", "2a", 0, 0.5363, 0.67], ["O", "2a", 0, 0.1288, 0.2139], ["O", "2a", 0, 0.2867, 0.5027], ["O", "2a", 0, 0.3404, 0.7933], ["O", "2a", 0, 0.7151, 0.7906], ["O", "4b", 0.2433, 0.4191, 0.0697], ["O", "4b", 0.2427, 0.9506, 0.4508]], "relaxed_in": "r²SCAN", "starting_structure": "a guess, made by putting other elements into another crystal's structure, and relaxing or resizing it with learned potentials"}, "ground_state": {"method": "r²SCAN", "program": "dft", "energy_above_hull_meV_per_atom": 46, "magnetic_order": "none"}, "notes_on_the_results": {"notes": ["The mode of 10 cm⁻¹ at q = (0, 1/2, 0) is within the calculation's noise of zero, and so might be imaginary.", "The optical frequencies at Γ are without the shift of the longitudinal modes, which takes none above the highest.", "The zone's boundary is listed only where a wave doubles the cell. The softest mode there has 60% of its kinetic energy on W and 30% on O, and moves the atoms mostly along a. O moves furthest.", "A mode at Γ or on the zone's boundary is too soft, beside the calculation's noise, to be sure of its frequency or that it's real, so the displacements are unsettled and may be far off, and the sums at 50 to 200 K are less sure than the rest."]}, "run_times": {"this_property": ["r²SCAN single point, 41 runs (22 atoms, 32 k-points): 22 to 34 s each on 4 vCPUs (AMD EPYC), summing to 19 min.", "r²SCAN single point, 128 runs (44 atoms, 16 k-points): 11 to 23 s each on 16 vCPUs, summing to 39 min.", "r²SCAN DFPT permittivity and Born charges with their ground state (22 atoms, 24 k-points, further k-points of its own for the field's response): 21 s on 16 vCPUs (AMD EPYC).", "phonopy, phonon spectrum and thermal properties from given force constants (22 atoms): 4 s on 4 vCPUs (AMD EPYC).", "phonopy, phonon density of states from given force constants (22 atoms): 3 s on 4 vCPUs (AMD EPYC).", "phonopy, phonon dispersion from given force constants (22 atoms): 3 s on 4 vCPUs (AMD EPYC).", "Together these used 12 vCPU-hours."]}}